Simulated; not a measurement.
{"formula": "Ti2PtGa2", "space_group": "P4/mbm", "property": "relaxed structure and formation energy", "method": {"name": "r²SCAN", "program": "dft", "known_error": "On alloys and other crystals with few anions or none in our tests, it missed measured formation enthalpies by 0.05 eV per atom and volumes by 1.5% on average. Its competing phases and elements may have used any of our builds. Put on one zero, their energies agreed within 0.13 meV per atom in nine of ten, but about one magnetic run in fifty ended in another state."}, "notes": ["A learned potential took the relaxation's first steps, and DFT finished it. No distortion of lower symmetry was looked for, except any that an order of spins or orbitals brings, so the crystal may be unstable against one.", "The values with spin–orbit coupling rest on a further run, with no atom moved. All the others leave it out.", "The hull is built from a list of measured and predicted phases of these elements, in the same method. Most of those were relaxed by a learned potential and then loosely by DFT, which in a few left the potential's cell as it was.", "In our tests the cohesive energies of 22 transition metals missed by 0.4 eV per atom on average, and a compound carries its elements' errors in proportion.", "The states at the Fermi level are averaged over about 0.1 eV.", "The formation energy is relative to ω-Ti (lower in r²SCAN than its usual form), fcc Pt and α-Ga.", "Our list of phases has no other structure of this formula, so none was compared."], "structure": {"cell": {"a": 6.36, "c": 3.893}, "sites": [["Ti", "4g", 0.1673, 0.6673, 0], ["Pt", "2b", 0, 0, 0.5], ["Ga", "4h", 0.3642, 0.8642, 0.5]], "relaxed_in": "r²SCAN", "before_relaxation": {"source": "a calculated one from the Alexandria database", "space_group": "P4/mbm", "cell": {"a": 6.434, "c": 3.878}, "sites": [["Ti", "4g", 0.1667, 0.6667, 0], ["Pt", "2b", 0, 0, 0.5], ["Ga", "4h", 0.3639, 0.8639, 0.5]]}}, "values": {"formation_energy_eV_per_atom": -0.709, "energy_above_hull_meV_per_atom": 47, "cohesive_energy_eV_per_atom": 4.85, "band_gap_eV": 0.0, "states_at_fermi_level_per_eV_per_atom": 0.53, "unenhanced_sommerfeld_coefficient_mJ_per_K2_per_mol_of_atoms": 1.24, "density_g_per_cm3": 9.07, "volume_Å3_per_atom": 15.75, "magnetic_order": "none", "formation_energy_with_spin_orbit_eV_per_atom": -0.706, "band_gap_with_spin_orbit_eV": 0.0, "states_at_fermi_level_with_spin_orbit_per_eV_per_atom": 0.51, "dimensions_of_bonding": 3, "is_polar": false, "nearest_neighbours_Å": {"Ga–Ga": 2.44, "Pt–Ga": 2.47, "Ti–Ga": 2.63}, "neighbours": {"Ti": "6 Ga (2 at 2.63 and 4 at 2.75 Å), 5 Ti (1 at 3.01 and 4 at 3.35 Å) and 4 Pt at 3.07 Å", "Pt": "4 Ga at 2.47 Å and 8 Ti at 3.07 Å [cuboctahedron]", "Ga": "1 Ga at 2.44 Å, 2 Pt at 2.47 Å and 6 Ti (2 at 2.63 and 4 at 2.75 Å)"}, "shortest_distances_of_other_pairs_Å": {"Pt–Pt": 3.89}, "lowest_mixture_of_other_formulas": [{"formula": "TiPtGa", "space_group": "P-62c", "share_of_atoms": 0.6, "formation_energy_eV_per_atom": -0.909, "structure_is_by_analogy": true}, {"formula": "TiGa", "space_group": "P4/mmm", "share_of_atoms": 0.4, "formation_energy_eV_per_atom": -0.527, "structure_is_from": "the Materials Project"}], "energy_above_that_mixture_meV_per_atom": 47}, "notes_on_the_results": {"notes": ["No lower state came from starting with parallel or opposed spins."]}, "run_times": {"relaxation_and_ground_state": ["The learned potential PET-MAD, first guess at the structure, which DFT may not use (10 atoms): 15 s on 4 vCPUs (AMD EPYC).", "r²SCAN single point, 10 runs: from 8 s (10 atoms, 54 k-points, spin-polarised) to 27 s (10 atoms, 192 k-points, spin-polarised, light settings) on 4 vCPUs (AMD EPYC), summing to 2.9 min.", "r²SCAN single point (20 atoms, 96 k-points, spin-polarised, light settings): 16 s on 16 vCPUs (AMD EPYC).", "r²SCAN relaxation (10 atoms, 224 k-points, 5 steps): 18 s on 4 vCPUs (AMD EPYC).", "r²SCAN single point with band energies (10 atoms, 252 k-points, bands at 140 k-points): 11 s on 16 vCPUs (AMD EPYC).", "r²SCAN single point with density of states (10 atoms, 128 k-points, 1,024-point k-mesh for the density of states): 16 s on 4 vCPUs (AMD EPYC).", "r²SCAN+SOC single point with density of states (10 atoms, 128 k-points, 1,024-point k-mesh for the density of states): 20 s on 16 vCPUs (AMD EPYC).", "Together these used 27 vCPU-minutes."]}}